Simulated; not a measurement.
{"formula": "CuGa2AsTe2", "space_group": "I-4m2", "property": "point defect", "of": {"defect": "O on As's site"}, "method": {"name": "r²SCAN+rVV10 supercell at one k-point, searched from several starting structures in PBEsol, corrected for its size, and set against HSE06's band edges", "program": "VASP 6.6.1, with our DFT code for the band edges and the permittivity, and pydefect 0.10.1 for the correction", "known_error": "Twenty donors' levels were 0.15 eV from measured ones on average, but the seven deeper than 0.1 eV were 0.4 off and the worst 1.4; formation energies were 0.5 eV off for Schottky and Frenkel pairs, nearly all in halides, and a like calculation of neutral oxygen vacancies was 0.8 eV off."}, "notes": ["O₂ is taken as no richer than at 1000 K and 1 bar, and all else is at 0 K.", "Only the nearest neighbours are listed, so longer bonds may be left out.", "The remaining notes are on the crystal's structure and ground state.", "The ground state's two gaps alone don't show whether spin–orbit coupling has inverted the bands.", "r²SCAN+rVV10 puts Cu's and Ag's filled d levels too high, so such a compound's gap is typically 0.6 to 1.1 eV too narrow, and can close.", "With spin–orbit coupling a gap in r²SCAN+rVV10 is usually too narrow, unless the bands are inverted, so it needn't be nearer the real one than the gap without."], "caution": "Some of these results are doubtful; see the notes after them.", "structure": {"cell": {"a": 4.141, "c": 17.755}, "sites": [["Cu", "2a", 0, 0, 0], ["Ga", "4e", 0, 0, 0.3266], ["As", "2c", 0, 0.5, 0.25], ["Te", "4f", 0, 0.5, 0.582]], "relaxed_in": "r²SCAN+rVV10", "starting_structure": "a calculated one, made by putting other elements into a structure from the Materials Project or the Crystallography Open Database and relaxing it with the learned potential PET-OMat"}, "values": {"host_band_gap_eV": 0.94, "stable_charges": null, "transition_levels": [{"charges": "0/-1", "above_valence_band_eV": null, "below_conduction_band_eV": null}], "formation_energy_with_fermi_level_at_valence_band_top_eV": {"0": null, "-1": 2.7, "-2": 3.87, "-3": 4.97}, "formation_energy_with_fermi_level_in_mid_gap_eV": null, "growth_for_these_energies": {"favours_the_defect": "most", "chemical_potentials_from_elements_at_0_K_eV": {"O": -3.31, "As": -0.48}, "in_equilibrium_with": ["the phases into which the crystal would decompose, in its place", "solid GaAs from the Materials Project", "solid CuGaTe₂ from the Materials Project", "solid Cu₃Ga from the Materials Project", "solid Ga₂O₃ from the Materials Project", "solid GaTe from the Materials Project"]}}, "ground_state": {"method": "r²SCAN+rVV10", "program": "our DFT code", "energy_above_hull_meV_per_atom": 17, "magnetic_order": "none"}, "notes_on_the_results": {"notes": ["Charges from +1 to −3 were calculated, in a supercell of 54 atoms whose images lie 12.4 Å apart. There, at one mean-value k-point, away from Γ, VASP relaxed 17 defect structures with PBEsol, and then, with r²SCAN+rVV10, the best at each charge that the defect held. A relaxation stops, often at its first step in the second functional, once it is predicted to gain under 4 meV more in the first or 8 meV in the second, and that gain is counted. One that runs out of steps may have up to 50 meV left. The size correction (after Kumagai and Oba) uses a static permittivity of 12.3 to 12.5 by axis, from our DFT code's perturbation theory with r²SCAN. That functional gives this crystal a direct gap of only 0.42 eV, so the permittivity is a rough one, from a coarse k-mesh that avoids the points of high symmetry.", "Aligned by the mean electrostatic potential, HSE06's valence-band top lies 0.36 eV below r²SCAN+rVV10's, and its conduction-band bottom 0.19 eV above r²SCAN+rVV10's, whose gap is 0.40 eV with the supercell's settings. These values leave out spin–orbit coupling, which narrows the ground state's gap by 0.15 eV. Unless it is said below, a deep level stays put while those edges move, so its depth changes by that edge's shift.", "It isn't known whether the defect can turn positive.", "At a charge of −1, it has 3 Ga at 1.92 to 2.14 Å, where As had 4 Ga at 2.48 Å (of which 1 Ga is now 3.06 Å away), and lies 0.8 Å off the site, and one Ga atom has moved 1.0 Å towards the defect's site.", "At a charge of +1 it or the atoms near it can rearrange, but the best such structure that was found seems to miss being stable by 0.32 eV (which isn't settled) where it comes nearest: it has 3 Ga at 1.99 to 2.03 Å, where As had 4 Ga at 2.48 Å (of which 1 Ga is now 3.75 Å away), and lies 0.5 Å off the site, and one Ga atom has moved 0.7 Å away from the defect's site.", "These energies put the crystal 17 meV per atom above its competing phases of other formulas, which is within the functional's error, so it is taken as level with them, which narrows the chemical potentials' range or fixes them.", "This method gives each carrier all of its band edge's move from r²SCAN to HSE06, or none of it, though a carrier may really take a part. Carriers in a wide orbital are given all of it, which raises the calculated state by 0.7 eV at a charge of +1, and may be too much. So the energy at a charge of +1 turns on that, and isn't settled. That leaves the list of stable charges and the level (0/−1) unsettled.", "The charge +1 would be stable if its energy weren't taken to move with the valence-band top from r²SCAN to HSE06. In our runs HSE06 gave about two thirds of such defects a positive charge, so any level near that band may be wrong, and +1 may be stable. The hole at a charge of 0 may then be deep, so that charge's energy and levels aren't settled. That charge may be the lowest in mid-gap, so the energy there isn't settled.", "These numbers aren't settled, and are only for information. The charges that came out stable are 0 and −1. With the Fermi level at the valence-band top, the formation energy came out at 2.99 eV at a charge of +1 and 2.66 eV at 0. Counted from the valence-band top, the runs put the level (0/−1) at 0.03 eV. In mid-gap the formation energy came out at 2.23 eV."]}, "run_times": {"this_property": ["Our DFT code, r²SCAN single point, 2 runs (6 atoms): 8 s (64 k-points) and 9 s (243 k-points) on 4 vCPUs (AMD EPYC).", "Our DFT code, r²SCAN single point with band energies, 3 runs (6 atoms): from 9 s (147 k-points, bands at 4 k-points) to 16 s (144 k-points, bands at 87 k-points) on 4 vCPUs (AMD EPYC), summing to 38 s.", "Our DFT code, HSE06 single point with band energies (6 atoms, 147 k-points, bands at 4 k-points): 87 s on 16 vCPUs (AMD EPYC).", "Our DFT code, HSE06 single point (6 atoms, 147 k-points): 37 s on 16 vCPUs (AMD EPYC).", "Our DFT code, r²SCAN DFPT permittivity and Born charges with their ground state (6 atoms, 64 k-points): 4.2 min on 4 vCPUs (AMD EPYC).", "Our DFT code, r²SCAN DFPT Γ-point phonons with their ground state (6 atoms, 64 k-points): 18 min on 4 vCPUs (AMD EPYC).", "pydefect, finite-size charge corrections, 18 runs: 2 s each on 4 vCPUs (AMD EPYC), summing to 36 s.", "Its runs, timed or not, include those on the perfect crystal, and any on an element, but not those behind its hull of competing phases."]}}